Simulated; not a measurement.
{"formula": "La4Cu3Si", "space_group": "Pmm2", "property": "magnetic moments under pressure", "method": {"name": "r²SCAN, from cells of slightly less and more volume with the shape and atoms relaxed, at 0 K", "program": "dft", "known_error": "In our tests of r²SCAN on three strongly magnetic metals, the net moment's fall with pressure was within 12% of the measured one in two of them, but three times too small in YFe₂, and in 29 crystals whose d ln m/d ln V was 1 or more, another meta-GGA found no magnetic order in half, and typically differed by a factor of two in the rest."}, "notes": ["The remaining notes are on the crystal's structure and ground state.", "r²SCAN can give a metal moments that are too large, or that the real one lacks, and can choose the wrong order."], "caution": "Some of these results are doubtful; see the notes after them.", "structure": {"cell": {"a": 4.207, "b": 4.273, "c": 11.337}, "sites": [["La", "1a", 0, 0, 0], ["La", "1b", 0, 0.5, 0.289], ["La", "1c", 0.5, 0, 0.5053], ["La", "1d", 0.5, 0.5, 0.7904], ["Cu", "1a", 0, 0, 0.7073], ["Cu", "1b", 0, 0.5, 0.5894], ["Cu", "1c", 0.5, 0, 0.1975], ["Si", "1d", 0.5, 0.5, 0.0812]], "relaxed_in": "r²SCAN", "starting_structure": "a calculated one from the Alexandria database"}, "values": {"log_moment_slope_with_log_volume": 2.14, "hydrostatic_bulk_modulus_GPa": 48.4}, "ground_state": {"method": "r²SCAN", "program": "dft", "energy_above_hull_meV_per_atom": 45, "magnetic_order": "antiferromagnetic"}, "notes_on_the_results": {"notes": ["With 2% less and more volume (steps of 0.02 in ln V), and the shape and atoms relaxed, in the same magnetic order, the pressure changes by +1.00 and −0.93 GPa, which is a bulk modulus of 48.4 GPa. Each 1% of volume changes a by 0.28%, b by 0.14% and c by 0.58%.", "The integral of the spin density's size, which is 0.27 μB per atom, changes by −4.61% when squeezed and by +3.96% when stretched, so d ln m/d ln V is 2.14.", "Its elastic constants didn't settle whether the structure is mechanically stable, and these results are for it with its symmetry kept."]}, "run_times": {"this_property": ["r²SCAN relaxation in a fixed cell, 8 runs (16 atoms, 252 k-points, spin-polarised): from 63 s (1 step) to 3.5 min (4 steps) on 16 vCPUs (AMD EPYC), summing to 17 min."]}}